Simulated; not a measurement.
{"material": "amorphous Be₀.₉Mg₀.₁O₁ on 4H-SiC", "family": "amorphous insulators on GaN and silicon carbide", "design": {"channel": "4H-SiC", "host": "Be", "guest": "Mg", "share": 0.1, "nitrogen": 0}, "what": "one periodic stack of amorphous Be₀.₉Mg₀.₁O₁ and 4H-SiC(0001), with two interfaces", "formula": "Be63Mg7C120H24O82Si120", "method": "Quenched from the melt with the learned potential PET-MAD, and partly relaxed in r²SCAN with the channel's inner planes held. The barriers use this stack's line-up, HSE06 edges for the channel, and dielectric-dependent PBE0 edges for the vibrating glass. The channel is two mirrored halves, whose backs are capped with hydrogen and face each other across a gap.", "check_against_measurements": {"summary": "Barriers for holes were compared with 18 photoemission values from three groups, mostly of simple oxides on GaN. A change of insulator within one group's values was 0.63 eV off, against 1.03 eV for predicting no change, but among the metal oxides alone it was hardly better than predicting no change. Barriers for electrons failed the same check (1.6 eV off, no better than no change), and oxynitrides, the interface's own dipole and the other properties are unchecked.", "properties": {"barrier for holes": {"bar": "missed, with an error in a change of 0.63 eV, where 0.5 was allowed and predicting no change gives 1.03", "least_change_taken_as_resolved": "0.65 eV"}}, "failed": {"barrier for electrons": "an error in a change of 1.63 eV, against a bar of 0.50 and 1.60 for predicting no change"}}, "known_limit": "Against 12 measured cases on GaN and SiC, ten of this method's conduction edges were within about 0.8 eV, as often high as low. MgO's was about 3 eV too low, and that of an oxide of Al and Ti 1.5 eV too high. So a change in the barrier for electrons between insulators was no better than predicting none.", "caveats": ["By our own rule, a cell is partly crystallised if its cations' strongest Bragg peak is over half a perfect crystal's. Glassy ones have 0.15 to 0.4 of it, and some lie between.", "The hybrid's gaps of these glasses can miss those of real films by about 2 eV either way. Silica's is 9.9 eV against a measured 8.9 (Afanas'ev and Stesmans, 2000), and MgO's barriers on GaN are 2.3 eV for holes and 0.1 for electrons, against a measured 1.2 and 2.8 (Supardan and colleagues, 2019)."], "quench_ps": 14.7, "partly_crystallised": false, "strongest_bragg_peak_of_the_cations": 0.139, "barriers_ev": {"electrons": 1.426, "holes": 3.355}, "r2scan_gap_at_one_k_point_ev": 2.544, "largest_force_left_ev_angstrom": 0.624, "structure_from_learned_potential": {"lattice_angstrom": [[9.228, 5.328, 0.0], [-9.228, 5.328, 0.0], [0.0, 0.0, 43.754]], "sites_fractional": [["Si", 0.0086, 0.5069, 0.6268], ["Si", 0.1636, 0.8361, 0.626], ["Si", 0.0033, 0.0068, 0.6261], ["Si", 0.1611, 0.3311, 0.6267], ["Si", 0.3377, 0.6736, 0.6268], ["Si", 0.3385, 0.1794, 0.628], ["Si", 0.5051, 0.51, 0.626], ["Si", 0.668, 0.8409, 0.6252], ["Si", 0.5026, 0.0074, 0.6268], ["Si", 0.6701, 0.3485, 0.6272], ["Si", 0.8373, 0.6759, 0.6251], ["Si", 0.8314, 0.1683, 0.6263], ["C", 0.1717, 0.6733, 0.6119], ["C", 0.334, 0.006, 0.614], ["C", 0.169, 0.1714, 0.612], ["C", 0.3319, 0.5019, 0.6136], ["C", 0.5011, 0.8399, 0.6113], ["C", 0.5037, 0.3427, 0.6117], ["C", 0.6703, 0.6747, 0.611], ["C", 0.8355, 0.0049, 0.6115], ["C", 0.6682, 0.176, 0.6133], ["C", 0.8406, 0.5087, 0.6125], ["C", 0.0017, 0.8406, 0.6113], ["C", 0.998, 0.3354, 0.612], ["Si", 0.1677, 0.6678, 0.5688], ["Si", 0.3335, 0.001, 0.5696], ["Si", 0.1672, 0.1676, 0.5689], ["Si", 0.3328, 0.4998, 0.5694], ["Si", 0.4997, 0.8344, 0.5686], ["Si", 0.5005, 0.3349, 0.5689], ["Si", 0.6672, 0.6679, 0.5683], ["Si", 0.8337, 0.0007, 0.5686], ["Si", 0.667, 0.1686, 0.5693], ["Si", 0.8346, 0.5011, 0.5691], ["Si", 0.0001, 0.8346, 0.5684], ["Si", 0.9993, 0.3334, 0.5689], ["C", 0.1667, 0.5, 0.5545], ["C", 0.3333, 0.8333, 0.5545], ["C", 0.1667, 1.0, 0.5545], ["C", 0.3333, 0.3333, 0.5545], ["C", 0.5, 0.6667, 0.5545], ["C", 0.5, 0.1667, 0.5545], ["C", 0.6667, 0.5, 0.5545], ["C", 0.8333, 0.8333, 0.5545], ["C", 0.6667, 1.0, 0.5545], ["C", 0.8333, 0.3333, 0.5545], ["C", 0.0, 0.6667, 0.5545], ["C", 0.0, 0.1667, 0.5545], ["Si", 0.1667, 0.5, 0.5112], ["Si", 0.3333, 0.8333, 0.5112], ["Si", 0.1667, 1.0, 0.5112], ["Si", 0.3333, 0.3333, 0.5112], ["Si", 0.5, 0.6667, 0.5112], ["Si", 0.5, 0.1667, 0.5112], ["Si", 0.6667, 0.5, 0.5112], ["Si", 0.8333, 0.8333, 0.5112], ["Si", 0.6667, 1.0, 0.5112], ["Si", 0.8333, 0.3333, 0.5112], ["Si", 0.0, 0.6667, 0.5112], ["Si", 0.0, 0.1667, 0.5112], ["C", 0.1667, 0.6667, 0.4968], ["C", 0.3333, 0.0, 0.4968], ["C", 0.1667, 0.1667, 0.4968], ["C", 0.3333, 0.5, 0.4968], ["C", 0.5, 0.8333, 0.4968], ["C", 0.5, 0.3333, 0.4968], ["C", 0.6667, 0.6667, 0.4968], ["C", 0.8333, 0.0, 0.4968], ["C", 0.6667, 0.1667, 0.4968], ["C", 0.8333, 0.5, 0.4968], ["C", 0.0, 0.8333, 0.4968], ["C", 0.0, 0.3333, 0.4968], ["Si", 0.1667, 0.6667, 0.4537], ["Si", 0.3333, 0.0, 0.4537], ["Si", 0.1667, 0.1667, 0.4537], ["Si", 0.3333, 0.5, 0.4537], ["Si", 0.5, 0.8333, 0.4537], ["Si", 0.5, 0.3333, 0.4537], ["Si", 0.6667, 0.6667, 0.4537], ["Si", 0.8333, 0.0, 0.4537], ["Si", 0.6667, 0.1667, 0.4537], ["Si", 0.8333, 0.5, 0.4537], ["Si", 0.0, 0.8333, 0.4537], ["Si", 0.0, 0.3333, 0.4537], ["C", 1.0, 0.5, 0.4394], ["C", 0.1667, 0.8333, 0.4394], ["C", 0.0, 0.0, 0.4394], ["C", 0.1667, 0.3333, 0.4394], ["C", 0.3333, 0.6667, 0.4394], ["C", 0.3333, 0.1667, 0.4394], ["C", 0.5, 0.5, 0.4394], ["C", 0.6667, 0.8333, 0.4394], ["C", 0.5, 1.0, 0.4394], ["C", 0.6667, 0.3333, 0.4394], ["C", 0.8333, 0.6667, 0.4394], ["C", 0.8333, 0.1667, 0.4394], ["Si", 1.0, 0.5, 0.3961], ["Si", 0.1667, 0.8333, 0.3961], ["Si", 0.0, 0.0, 0.3961], ["Si", 0.1667, 0.3333, 0.3961], ["Si", 0.3333, 0.6667, 0.3961], ["Si", 0.3333, 0.1667, 0.3961], ["Si", 0.5, 0.5, 0.3961], ["Si", 0.6667, 0.8333, 0.3961], ["Si", 0.5, 1.0, 0.3961], ["Si", 0.6667, 0.3333, 0.3961], ["Si", 0.8333, 0.6667, 0.3961], ["Si", 0.8333, 0.1667, 0.3961], ["C", 0.1667, 0.6667, 0.3817], ["C", 0.3333, 0.0, 0.3817], ["C", 0.1667, 0.1667, 0.3817], ["C", 0.3333, 0.5, 0.3817], ["C", 0.5, 0.8333, 0.3817], ["C", 0.5, 0.3333, 0.3817], ["C", 0.6667, 0.6667, 0.3817], ["C", 0.8333, 0.0, 0.3817], ["C", 0.6667, 0.1667, 0.3817], ["C", 0.8333, 0.5, 0.3817], ["C", 0.0, 0.8333, 0.3817], ["C", 0.0, 0.3333, 0.3817], ["H", 0.1667, 0.6667, 0.3573], ["H", 0.3333, 0.0, 0.3573], ["H", 0.1667, 0.1667, 0.3573], ["H", 0.3333, 0.5, 0.3573], ["H", 0.5, 0.8333, 0.3573], ["H", 0.5, 0.3333, 0.3573], ["H", 0.6667, 0.6667, 0.3573], ["H", 0.8333, 0.0, 0.3573], ["H", 0.6667, 0.1667, 0.3573], ["H", 0.8333, 0.5, 0.3573], ["H", 0.0, 0.8333, 0.3573], ["H", 0.0, 0.3333, 0.3573], ["Si", 0.997, 0.4876, 0.997], ["Si", 0.1622, 0.832, 0.9989], ["Si", 0.9964, 0.9961, 0.0002], ["Si", 0.1674, 0.3288, 0.9999], ["Si", 0.3372, 0.6677, 0.9979], ["Si", 0.3272, 0.1601, 0.0004], ["Si", 0.4954, 0.4886, 0.9993], ["Si", 0.6627, 0.8313, 0.9996], ["Si", 0.503, 0.9977, 0.001], ["Si", 0.6664, 0.3264, 0.0015], ["Si", 0.827, 0.6586, 0.999], ["Si", 0.8298, 0.1623, 0.0002], ["C", 0.1642, 0.6614, 0.0108], ["C", 0.3323, 0.9957, 0.014], ["C", 0.1642, 0.1636, 0.0155], ["C", 0.3336, 0.4983, 0.0132], ["C", 0.4981, 0.8299, 0.0153], ["C", 0.4983, 0.3263, 0.0146], ["C", 0.6614, 0.6614, 0.013], ["C", 0.8295, 0.9963, 0.014], ["C", 0.6666, 0.1633, 0.0158], ["C", 0.835, 0.4956, 0.0136], ["C", 0.9946, 0.8266, 0.014], ["C", 0.9995, 0.3276, 0.0138], ["Si", 0.1659, 0.6654, 0.0562], ["Si", 0.3331, 0.9993, 0.0573], ["Si", 0.1662, 0.1664, 0.0578], ["Si", 0.3339, 0.5002, 0.057], ["Si", 0.4994, 0.8324, 0.0578], ["Si", 0.4996, 0.3321, 0.0576], ["Si", 0.6655, 0.6658, 0.0569], ["Si", 0.8326, 0.9995, 0.0573], ["Si", 0.6666, 0.1661, 0.0582], ["Si", 0.8347, 0.4998, 0.0571], ["Si", 0.9989, 0.8318, 0.0572], ["Si", 0.9999, 0.3324, 0.0572], ["C", 0.1667, 0.5, 0.0718], ["C", 0.3333, 0.8333, 0.0718], ["C", 0.1667, 1.0, 0.0718], ["C", 0.3333, 0.3333, 0.0718], ["C", 0.5, 0.6667, 0.0718], ["C", 0.5, 0.1667, 0.0718], ["C", 0.6667, 0.5, 0.0718], ["C", 0.8333, 0.8333, 0.0718], ["C", 0.6667, 1.0, 0.0718], ["C", 0.8333, 0.3333, 0.0718], ["C", 0.0, 0.6667, 0.0718], ["C", 0.0, 0.1667, 0.0718], ["Si", 0.1667, 0.5, 0.1151], ["Si", 0.3333, 0.8333, 0.1151], ["Si", 0.1667, 1.0, 0.1151], ["Si", 0.3333, 0.3333, 0.1151], ["Si", 0.5, 0.6667, 0.1151], ["Si", 0.5, 0.1667, 0.1151], ["Si", 0.6667, 0.5, 0.1151], ["Si", 0.8333, 0.8333, 0.1151], ["Si", 0.6667, 1.0, 0.1151], ["Si", 0.8333, 0.3333, 0.1151], ["Si", 0.0, 0.6667, 0.1151], ["Si", 0.0, 0.1667, 0.1151], ["C", 0.1667, 0.6667, 0.1295], ["C", 0.3333, 0.0, 0.1295], ["C", 0.1667, 0.1667, 0.1295], ["C", 0.3333, 0.5, 0.1295], ["C", 0.5, 0.8333, 0.1295], ["C", 0.5, 0.3333, 0.1295], ["C", 0.6667, 0.6667, 0.1295], ["C", 0.8333, 0.0, 0.1295], ["C", 0.6667, 0.1667, 0.1295], ["C", 0.8333, 0.5, 0.1295], ["C", 0.0, 0.8333, 0.1295], ["C", 0.0, 0.3333, 0.1295], ["Si", 0.1667, 0.6667, 0.1726], ["Si", 0.3333, 0.0, 0.1726], ["Si", 0.1667, 0.1667, 0.1726], ["Si", 0.3333, 0.5, 0.1726], ["Si", 0.5, 0.8333, 0.1726], ["Si", 0.5, 0.3333, 0.1726], ["Si", 0.6667, 0.6667, 0.1726], ["Si", 0.8333, 0.0, 0.1726], ["Si", 0.6667, 0.1667, 0.1726], ["Si", 0.8333, 0.5, 0.1726], ["Si", 0.0, 0.8333, 0.1726], ["Si", 0.0, 0.3333, 0.1726], ["C", 1.0, 0.5, 0.1869], ["C", 0.1667, 0.8333, 0.1869], ["C", 0.0, 0.0, 0.1869], ["C", 0.1667, 0.3333, 0.1869], ["C", 0.3333, 0.6667, 0.1869], ["C", 0.3333, 0.1667, 0.1869], ["C", 0.5, 0.5, 0.1869], ["C", 0.6667, 0.8333, 0.1869], ["C", 0.5, 1.0, 0.1869], ["C", 0.6667, 0.3333, 0.1869], ["C", 0.8333, 0.6667, 0.1869], ["C", 0.8333, 0.1667, 0.1869], ["Si", 1.0, 0.5, 0.2302], ["Si", 0.1667, 0.8333, 0.2302], ["Si", 0.0, 0.0, 0.2302], ["Si", 0.1667, 0.3333, 0.2302], ["Si", 0.3333, 0.6667, 0.2302], ["Si", 0.3333, 0.1667, 0.2302], ["Si", 0.5, 0.5, 0.2302], ["Si", 0.6667, 0.8333, 0.2302], ["Si", 0.5, 1.0, 0.2302], ["Si", 0.6667, 0.3333, 0.2302], ["Si", 0.8333, 0.6667, 0.2302], ["Si", 0.8333, 0.1667, 0.2302], ["C", 0.1667, 0.6667, 0.2446], ["C", 0.3333, 0.0, 0.2446], ["C", 0.1667, 0.1667, 0.2446], ["C", 0.3333, 0.5, 0.2446], ["C", 0.5, 0.8333, 0.2446], ["C", 0.5, 0.3333, 0.2446], ["C", 0.6667, 0.6667, 0.2446], ["C", 0.8333, 0.0, 0.2446], ["C", 0.6667, 0.1667, 0.2446], ["C", 0.8333, 0.5, 0.2446], ["C", 0.0, 0.8333, 0.2446], ["C", 0.0, 0.3333, 0.2446], ["H", 0.1667, 0.6667, 0.269], ["H", 0.3333, 0.0, 0.269], ["H", 0.1667, 0.1667, 0.269], ["H", 0.3333, 0.5, 0.269], ["H", 0.5, 0.8333, 0.269], ["H", 0.5, 0.3333, 0.269], ["H", 0.6667, 0.6667, 0.269], ["H", 0.8333, 0.0, 0.269], ["H", 0.6667, 0.1667, 0.269], ["H", 0.8333, 0.5, 0.269], ["H", 0.0, 0.8333, 0.269], ["H", 0.0, 0.3333, 0.269], ["O", 0.1682, 0.6696, 0.7327], ["Be", 0.3069, 0.6837, 0.8469], ["Be", 0.9867, 0.7891, 0.6798], ["O", 0.2982, 0.2669, 0.9119], ["Be", 0.7796, 0.7207, 0.8748], ["Be", 0.1325, 0.9931, 0.9493], ["Be", 0.4482, 0.3922, 0.7527], ["O", 0.9592, 0.9224, 0.7732], ["O", 0.7414, 0.4153, 0.7712], ["O", 0.5367, 0.5511, 0.6629], ["Be", 0.7868, 0.6344, 0.9281], ["O", 0.5204, 0.2095, 0.709], ["Mg", 0.9429, 0.0603, 0.8565], ["O", 0.3497, 0.2048, 0.6637], ["Be", 0.9158, 0.355, 0.7209], ["Be", 0.5444, 0.9422, 0.8461], ["O", 0.8291, 0.4251, 0.7131], ["O", 0.1689, 0.9054, 0.7576], ["O", 0.5288, 0.7191, 0.91], ["O", 0.1824, 0.3383, 0.962], ["Be", 0.4891, 0.1776, 0.743], ["O", 0.8067, 0.1623, 0.9625], ["Be", 0.3664, 0.2346, 0.6985], ["O", 0.5732, 0.1204, 0.7619], ["Be", 0.0841, 0.3791, 0.942], ["Be", 0.2647, 0.8118, 0.817], ["Be", 0.0034, 0.2368, 0.7979], ["Be", 0.71, 0.3821, 0.8975], ["Mg", 0.2259, 0.735, 0.6898], ["O", 0.2244, 0.1161, 0.8043], ["O", 0.5369, 0.5524, 0.7617], ["O", 0.3592, 0.6857, 0.9604], ["O", 0.6775, 0.4789, 0.9165], ["O", 0.8537, 0.7529, 0.9054], ["Be", 0.5596, 0.4476, 0.8529], ["O", 0.1298, 0.8446, 0.82], ["Be", 0.0566, 0.0255, 0.7018], ["O", 0.1304, 0.8139, 0.663], ["O", 0.3018, 0.0668, 0.861], ["Mg", 0.7584, 0.6228, 0.788], ["O", 0.8702, 0.1934, 0.8658], ["O", 0.7898, 0.3002, 0.9091], ["Be", 0.6732, 0.0103, 0.9483], ["O", 0.9439, 0.4456, 0.8588], ["Be", 0.3194, 0.3026, 0.9469], ["O", 0.9072, 0.6633, 0.753], ["Be", 0.7273, 0.1408, 0.889], ["O", 0.3547, 0.6789, 0.6647], ["Be", 0.2066, 0.9646, 0.7232], ["O", 0.8435, 0.26, 0.8039], ["O", 0.4877, 0.7863, 0.761], ["Be", 0.6212, 0.8696, 0.8961], ["O", 0.4529, 0.2655, 0.7677], ["O", 0.6179, 0.9846, 0.714], ["Be", 0.3993, 0.2348, 0.8046], ["O", 0.0206, 0.8659, 0.711], ["O", 0.6777, 0.3308, 0.9636], ["Be", 0.6971, 0.7894, 0.8385], ["Be", 0.4286, 0.615, 0.7635], ["Be", 0.4809, 0.0435, 0.6972], ["O", 0.8236, 0.1393, 0.6644], ["O", 0.538, 0.202, 0.8131], ["O", 0.7938, 0.6261, 0.9625], ["O", 0.9833, 0.441, 0.9591], ["O", 0.3568, 0.8549, 0.8522], ["Be", 0.6015, 0.227, 0.8455], ["Be", 0.5066, 0.7276, 0.9442], ["O", 0.6036, 0.9819, 0.811], ["O", 0.0603, 0.2011, 0.7673], ["Be", 0.7893, 0.5148, 0.7359], ["O", 0.0034, 0.0168, 0.6637], ["O", 0.6501, 0.846, 0.6627], ["Be", 0.9428, 0.3392, 0.8876], ["O", 0.8374, 0.6824, 0.6633], ["Be", 0.9664, 0.1393, 0.6774], ["Be", 0.4997, 0.6533, 0.8769], ["Be", 0.5143, 0.6886, 0.6762], ["O", 0.1258, 0.988, 0.9138], ["Be", 0.0342, 0.631, 0.7541], ["Be", 0.0199, 0.8462, 0.8992], ["Be", 0.4186, 0.029, 0.8765], ["Be", 0.9988, 0.8367, 0.7492], ["O", 0.6723, 0.3898, 0.6634], ["O", 0.3349, 0.9337, 0.712], ["Be", 0.6305, 0.4422, 0.9503], ["O", 0.6501, 0.8436, 0.962], ["O", 0.2407, 0.6573, 0.8143], ["Be", 0.5408, 0.5511, 0.7217], ["Be", 0.8381, 0.9297, 0.7896], ["Be", 0.0796, 0.0789, 0.7842], ["Be", 0.2592, 0.1689, 0.845], ["Be", 0.8618, 0.3631, 0.7756], ["Be", 0.611, 0.8664, 0.7861], ["O", 0.523, 0.9986, 0.9639], ["Be", 0.5615, 0.8262, 0.7279], ["O", 0.0032, 0.9952, 0.964], ["O", 0.6179, 0.612, 0.8616], ["O", 0.1215, 0.3079, 0.6643], ["Mg", 0.326, 0.8435, 0.7534], ["O", 0.0973, 0.3724, 0.8177], ["Be", 0.1697, 0.2701, 0.8967], ["O", 0.1686, 0.8598, 0.9618], ["O", 0.8596, 0.8451, 0.851], ["Be", 0.2838, 0.1032, 0.9041], ["O", 0.0233, 0.4949, 0.771], ["O", 0.9732, 0.1096, 0.7125], ["O", 0.0634, 0.7901, 0.8715], ["O", 0.6929, 0.7885, 0.8022], ["O", 0.22, 0.1167, 0.7152], ["Be", 0.2115, 0.9558, 0.7925], ["Mg", 0.1766, 0.2829, 0.7284], ["O", 0.6825, 0.0116, 0.9121], ["O", 0.0429, 0.5139, 0.6636], ["Be", 0.6829, 0.5483, 0.6764], ["O", 0.9114, 0.0717, 0.8124], ["Be", 0.1602, 0.5145, 0.7951], ["Be", 0.9162, 0.1288, 0.7453], ["O", 0.5268, 0.0156, 0.6642], ["Be", 0.5129, 0.0506, 0.7963], ["Mg", 0.2607, 0.402, 0.842], ["O", 0.3515, 0.5848, 0.8615], ["Be", 0.8407, 0.4941, 0.8475], ["O", 0.3914, 0.3827, 0.7197], ["O", 0.3539, 0.9362, 0.7937], ["Mg", 0.3467, 0.9043, 0.9405], ["O", 0.3945, 0.0441, 0.9097], ["Be", 0.607, 0.2785, 0.7813], ["O", 0.6685, 0.5187, 0.7123], ["Be", 0.6899, 0.0885, 0.7446], ["Be", 0.671, 0.3599, 0.6989], ["O", 0.8501, 0.6132, 0.8273], ["Be", 0.1511, 0.5202, 0.7437], ["O", 0.844, 0.2317, 0.7434], ["O", 0.4875, 0.4516, 0.9617], ["O", 0.6139, 0.8509, 0.86], ["O", 0.1511, 0.2082, 0.862], ["Be", 0.9373, 0.3239, 0.8374], ["Be", 0.0939, 0.4225, 0.6803], ["Be", 0.8073, 0.3068, 0.9471], ["O", 0.4131, 0.3427, 0.8337], ["O", 0.2646, 0.5117, 0.7654], ["O", 0.5856, 0.0972, 0.8642], ["O", 0.3022, 0.1569, 0.9633], ["Be", 0.7717, 0.0906, 0.8027], ["O", 0.7551, 0.0027, 0.7669], ["O", 0.6665, 0.381, 0.8609], ["Be", 0.664, 0.9954, 0.6779], ["Be", 0.9772, 0.7637, 0.8397], ["Be", 0.1991, 0.8981, 0.8542], ["O", 0.0759, 0.3437, 0.9075], ["O", 0.084, 0.4073, 0.7153], ["O", 0.5318, 0.689, 0.7113]]}, "structure_after_r2scan": {"lattice_angstrom": [[9.228, 5.328, 0.0], [-9.228, 5.328, 0.0], [0.0, 0.0, 43.754]], "sites_fractional": [["Si", 0.0075, 0.5055, 0.6272], ["Si", 0.1613, 0.8336, 0.6257], ["Si", 0.001, 0.0048, 0.6259], ["Si", 0.1602, 0.3305, 0.6272], ["Si", 0.3378, 0.6724, 0.6276], ["Si", 0.3387, 0.1703, 0.6276], ["Si", 0.5045, 0.5088, 0.6265], ["Si", 0.6666, 0.8399, 0.6253], ["Si", 0.5008, 0.0045, 0.6262], ["Si", 0.6699, 0.3462, 0.6274], ["Si", 0.8356, 0.6737, 0.6251], ["Si", 0.829, 0.1666, 0.6264], ["C", 0.1709, 0.6715, 0.6123], ["C", 0.3321, 0.001, 0.6128], ["C", 0.1702, 0.17, 0.613], ["C", 0.3315, 0.5008, 0.614], ["C", 0.5001, 0.8379, 0.6113], ["C", 0.5014, 0.3396, 0.6125], ["C", 0.669, 0.6732, 0.6112], ["C", 0.8345, 0.004, 0.6115], ["C", 0.6666, 0.1743, 0.6131], ["C", 0.8396, 0.5069, 0.6126], ["C", 0.9999, 0.8389, 0.6113], ["C", 0.9971, 0.3341, 0.6123], ["Si", 0.1679, 0.6676, 0.569], ["Si", 0.333, 0.9997, 0.5691], ["Si", 0.1677, 0.1675, 0.5692], ["Si", 0.3327, 0.4997, 0.5696], ["Si", 0.4993, 0.8338, 0.5686], ["Si", 0.5, 0.3344, 0.5692], ["Si", 0.6672, 0.6679, 0.5685], ["Si", 0.8334, 0.0003, 0.5686], ["Si", 0.6669, 0.1685, 0.5692], ["Si", 0.8347, 0.5008, 0.5691], ["Si", 0.9997, 0.8343, 0.5684], ["Si", 0.999, 0.3332, 0.569], ["C", 0.1667, 0.5, 0.5545], ["C", 0.3333, 0.8333, 0.5545], ["C", 0.1667, 1.0, 0.5545], ["C", 0.3333, 0.3333, 0.5545], ["C", 0.5, 0.6667, 0.5545], ["C", 0.5, 0.1667, 0.5545], ["C", 0.6667, 0.5, 0.5545], ["C", 0.8333, 0.8333, 0.5545], ["C", 0.6667, 1.0, 0.5545], ["C", 0.8333, 0.3333, 0.5545], ["C", 0.0, 0.6667, 0.5545], ["C", 0.0, 0.1667, 0.5545], ["Si", 0.1667, 0.5, 0.5112], ["Si", 0.3333, 0.8333, 0.5112], ["Si", 0.1667, 1.0, 0.5112], ["Si", 0.3333, 0.3333, 0.5112], ["Si", 0.5, 0.6667, 0.5112], ["Si", 0.5, 0.1667, 0.5112], ["Si", 0.6667, 0.5, 0.5112], ["Si", 0.8333, 0.8333, 0.5112], ["Si", 0.6667, 1.0, 0.5112], ["Si", 0.8333, 0.3333, 0.5112], ["Si", 0.0, 0.6667, 0.5112], ["Si", 0.0, 0.1667, 0.5112], ["C", 0.1667, 0.6667, 0.4968], ["C", 0.3333, 0.0, 0.4968], ["C", 0.1667, 0.1667, 0.4968], ["C", 0.3333, 0.5, 0.4968], ["C", 0.5, 0.8333, 0.4968], ["C", 0.5, 0.3333, 0.4968], ["C", 0.6667, 0.6667, 0.4968], ["C", 0.8333, 0.0, 0.4968], ["C", 0.6667, 0.1667, 0.4968], ["C", 0.8333, 0.5, 0.4968], ["C", 0.0, 0.8333, 0.4968], ["C", 0.0, 0.3333, 0.4968], ["Si", 0.1667, 0.6667, 0.4537], ["Si", 0.3333, 0.0, 0.4537], ["Si", 0.1667, 0.1667, 0.4537], ["Si", 0.3333, 0.5, 0.4537], ["Si", 0.5, 0.8333, 0.4537], ["Si", 0.5, 0.3333, 0.4537], ["Si", 0.6667, 0.6667, 0.4537], ["Si", 0.8333, 0.0, 0.4537], ["Si", 0.6667, 0.1667, 0.4537], ["Si", 0.8333, 0.5, 0.4537], ["Si", 0.0, 0.8333, 0.4537], ["Si", 0.0, 0.3333, 0.4537], ["C", 1.0, 0.5, 0.4394], ["C", 0.1667, 0.8333, 0.4394], ["C", 0.0, 0.0, 0.4394], ["C", 0.1667, 0.3333, 0.4394], ["C", 0.3333, 0.6667, 0.4394], ["C", 0.3333, 0.1667, 0.4394], ["C", 0.5, 0.5, 0.4394], ["C", 0.6667, 0.8333, 0.4394], ["C", 0.5, 1.0, 0.4394], ["C", 0.6667, 0.3333, 0.4394], ["C", 0.8333, 0.6667, 0.4394], ["C", 0.8333, 0.1667, 0.4394], ["Si", 1.0, 0.5, 0.3961], ["Si", 0.1667, 0.8333, 0.3961], ["Si", 0.0, 0.0, 0.3961], ["Si", 0.1667, 0.3333, 0.3961], ["Si", 0.3333, 0.6667, 0.3961], ["Si", 0.3333, 0.1667, 0.3961], ["Si", 0.5, 0.5, 0.3961], ["Si", 0.6667, 0.8333, 0.3961], ["Si", 0.5, 1.0, 0.3961], ["Si", 0.6667, 0.3333, 0.3961], ["Si", 0.8333, 0.6667, 0.3961], ["Si", 0.8333, 0.1667, 0.3961], ["C", 0.1667, 0.6667, 0.3817], ["C", 0.3333, 0.0, 0.3817], ["C", 0.1667, 0.1667, 0.3817], ["C", 0.3333, 0.5, 0.3817], ["C", 0.5, 0.8333, 0.3817], ["C", 0.5, 0.3333, 0.3817], ["C", 0.6667, 0.6667, 0.3817], ["C", 0.8333, 0.0, 0.3817], ["C", 0.6667, 0.1667, 0.3817], ["C", 0.8333, 0.5, 0.3817], ["C", 0.0, 0.8333, 0.3817], ["C", 0.0, 0.3333, 0.3817], ["H", 0.1667, 0.6667, 0.3573], ["H", 0.3333, 0.0, 0.3573], ["H", 0.1667, 0.1667, 0.3573], ["H", 0.3333, 0.5, 0.3573], ["H", 0.5, 0.8333, 0.3573], ["H", 0.5, 0.3333, 0.3573], ["H", 0.6667, 0.6667, 0.3573], ["H", 0.8333, 0.0, 0.3573], ["H", 0.6667, 0.1667, 0.3573], ["H", 0.8333, 0.5, 0.3573], ["H", 0.0, 0.8333, 0.3573], ["H", 0.0, 0.3333, 0.3573], ["Si", 0.9965, 0.4866, 0.9972], ["Si", 0.1632, 0.8297, 0.9995], ["Si", 0.9972, 0.9944, 0.9998], ["Si", 0.1668, 0.328, 0.0009], ["Si", 0.3381, 0.6627, 0.9983], ["Si", 0.3301, 0.161, 0.0008], ["Si", 0.496, 0.4882, 0.9995], ["Si", 0.6631, 0.8306, 0.9994], ["Si", 0.5015, 0.9946, 0.0011], ["Si", 0.666, 0.3264, 0.0017], ["Si", 0.8306, 0.6599, 0.9985], ["Si", 0.8285, 0.1603, 0.0001], ["C", 0.165, 0.6595, 0.0107], ["C", 0.3328, 0.9949, 0.014], ["C", 0.1644, 0.1618, 0.015], ["C", 0.3333, 0.4951, 0.0142], ["C", 0.4985, 0.8284, 0.0153], ["C", 0.4995, 0.3268, 0.0151], ["C", 0.663, 0.6612, 0.0124], ["C", 0.8308, 0.9954, 0.0137], ["C", 0.6655, 0.1619, 0.0156], ["C", 0.835, 0.4951, 0.0135], ["C", 0.9964, 0.8267, 0.0142], ["C", 0.9983, 0.326, 0.0139], ["Si", 0.1659, 0.665, 0.0561], ["Si", 0.3333, 0.9991, 0.0574], ["Si", 0.1661, 0.1659, 0.0576], ["Si", 0.3339, 0.4995, 0.0573], ["Si", 0.4995, 0.8322, 0.0577], ["Si", 0.4998, 0.3323, 0.0578], ["Si", 0.6656, 0.6658, 0.0567], ["Si", 0.8328, 0.9993, 0.0571], ["Si", 0.6664, 0.1658, 0.0581], ["Si", 0.8346, 0.4997, 0.057], ["Si", 0.9991, 0.8319, 0.0572], ["Si", 0.9994, 0.3319, 0.0573], ["C", 0.1667, 0.5, 0.0718], ["C", 0.3333, 0.8333, 0.0718], ["C", 0.1667, 1.0, 0.0718], ["C", 0.3333, 0.3333, 0.0718], ["C", 0.5, 0.6667, 0.0718], ["C", 0.5, 0.1667, 0.0718], ["C", 0.6667, 0.5, 0.0718], ["C", 0.8333, 0.8333, 0.0718], ["C", 0.6667, 1.0, 0.0718], ["C", 0.8333, 0.3333, 0.0718], ["C", 0.0, 0.6667, 0.0718], ["C", 0.0, 0.1667, 0.0718], ["Si", 0.1667, 0.5, 0.1151], ["Si", 0.3333, 0.8333, 0.1151], ["Si", 0.1667, 1.0, 0.1151], ["Si", 0.3333, 0.3333, 0.1151], ["Si", 0.5, 0.6667, 0.1151], ["Si", 0.5, 0.1667, 0.1151], ["Si", 0.6667, 0.5, 0.1151], ["Si", 0.8333, 0.8333, 0.1151], ["Si", 0.6667, 1.0, 0.1151], ["Si", 0.8333, 0.3333, 0.1151], ["Si", 0.0, 0.6667, 0.1151], ["Si", 0.0, 0.1667, 0.1151], ["C", 0.1667, 0.6667, 0.1295], ["C", 0.3333, 0.0, 0.1295], ["C", 0.1667, 0.1667, 0.1295], ["C", 0.3333, 0.5, 0.1295], ["C", 0.5, 0.8333, 0.1295], ["C", 0.5, 0.3333, 0.1295], ["C", 0.6667, 0.6667, 0.1295], ["C", 0.8333, 0.0, 0.1295], ["C", 0.6667, 0.1667, 0.1295], ["C", 0.8333, 0.5, 0.1295], ["C", 0.0, 0.8333, 0.1295], ["C", 0.0, 0.3333, 0.1295], ["Si", 0.1667, 0.6667, 0.1726], ["Si", 0.3333, 0.0, 0.1726], ["Si", 0.1667, 0.1667, 0.1726], ["Si", 0.3333, 0.5, 0.1726], ["Si", 0.5, 0.8333, 0.1726], ["Si", 0.5, 0.3333, 0.1726], ["Si", 0.6667, 0.6667, 0.1726], ["Si", 0.8333, 0.0, 0.1726], ["Si", 0.6667, 0.1667, 0.1726], ["Si", 0.8333, 0.5, 0.1726], ["Si", 0.0, 0.8333, 0.1726], ["Si", 0.0, 0.3333, 0.1726], ["C", 1.0, 0.5, 0.1869], ["C", 0.1667, 0.8333, 0.1869], ["C", 0.0, 0.0, 0.1869], ["C", 0.1667, 0.3333, 0.1869], ["C", 0.3333, 0.6667, 0.1869], ["C", 0.3333, 0.1667, 0.1869], ["C", 0.5, 0.5, 0.1869], ["C", 0.6667, 0.8333, 0.1869], ["C", 0.5, 1.0, 0.1869], ["C", 0.6667, 0.3333, 0.1869], ["C", 0.8333, 0.6667, 0.1869], ["C", 0.8333, 0.1667, 0.1869], ["Si", 1.0, 0.5, 0.2302], ["Si", 0.1667, 0.8333, 0.2302], ["Si", 0.0, 0.0, 0.2302], ["Si", 0.1667, 0.3333, 0.2302], ["Si", 0.3333, 0.6667, 0.2302], ["Si", 0.3333, 0.1667, 0.2302], ["Si", 0.5, 0.5, 0.2302], ["Si", 0.6667, 0.8333, 0.2302], ["Si", 0.5, 1.0, 0.2302], ["Si", 0.6667, 0.3333, 0.2302], ["Si", 0.8333, 0.6667, 0.2302], ["Si", 0.8333, 0.1667, 0.2302], ["C", 0.1667, 0.6667, 0.2446], ["C", 0.3333, 0.0, 0.2446], ["C", 0.1667, 0.1667, 0.2446], ["C", 0.3333, 0.5, 0.2446], ["C", 0.5, 0.8333, 0.2446], ["C", 0.5, 0.3333, 0.2446], ["C", 0.6667, 0.6667, 0.2446], ["C", 0.8333, 0.0, 0.2446], ["C", 0.6667, 0.1667, 0.2446], ["C", 0.8333, 0.5, 0.2446], ["C", 0.0, 0.8333, 0.2446], ["C", 0.0, 0.3333, 0.2446], ["H", 0.1667, 0.6667, 0.269], ["H", 0.3333, 0.0, 0.269], ["H", 0.1667, 0.1667, 0.269], ["H", 0.3333, 0.5, 0.269], ["H", 0.5, 0.8333, 0.269], ["H", 0.5, 0.3333, 0.269], ["H", 0.6667, 0.6667, 0.269], ["H", 0.8333, 0.0, 0.269], ["H", 0.6667, 0.1667, 0.269], ["H", 0.8333, 0.5, 0.269], ["H", 0.0, 0.8333, 0.269], ["H", 0.0, 0.3333, 0.269], ["O", 0.1811, 0.6727, 0.7343], ["Be", 0.3156, 0.6648, 0.8452], ["Be", 0.984, 0.7907, 0.6795], ["O", 0.2837, 0.2702, 0.9137], ["Be", 0.7879, 0.7144, 0.8748], ["Be", 0.0935, 0.9417, 0.9476], ["Be", 0.4475, 0.385, 0.7516], ["O", 0.9373, 0.8807, 0.7782], ["O", 0.7401, 0.4098, 0.7717], ["O", 0.5367, 0.5468, 0.6635], ["Be", 0.7941, 0.6198, 0.9283], ["O", 0.5128, 0.2155, 0.7081], ["Mg", 0.9406, 0.0567, 0.857], ["O", 0.359, 0.1642, 0.6645], ["Be", 0.9105, 0.3368, 0.726], ["Be", 0.5357, 0.9357, 0.8458], ["O", 0.8185, 0.3978, 0.7156], ["O", 0.165, 0.9465, 0.7582], ["O", 0.5338, 0.7105, 0.9101], ["O", 0.1787, 0.3344, 0.9628], ["Be", 0.4825, 0.164, 0.7409], ["O", 0.8018, 0.158, 0.9623], ["Be", 0.3668, 0.2409, 0.6986], ["O", 0.5712, 0.1107, 0.7591], ["Be", 0.0827, 0.3791, 0.9429], ["Be", 0.2764, 0.7869, 0.8118], ["Be", 0.0239, 0.2023, 0.7972], ["Be", 0.6974, 0.3682, 0.8969], ["Mg", 0.2203, 0.731, 0.689], ["O", 0.2262, 0.0991, 0.8063], ["O", 0.5354, 0.5435, 0.7612], ["O", 0.3627, 0.6627, 0.9616], ["O", 0.6694, 0.4675, 0.9168], ["O", 0.8778, 0.7235, 0.9028], ["Be", 0.57, 0.4469, 0.8498], ["O", 0.1433, 0.8178, 0.8157], ["Be", 0.0486, 0.0249, 0.7004], ["O", 0.1275, 0.8138, 0.6629], ["O", 0.3126, 0.0526, 0.8575], ["Mg", 0.7935, 0.6599, 0.7908], ["O", 0.8705, 0.189, 0.8661], ["O", 0.7861, 0.2951, 0.9087], ["Be", 0.666, 0.0045, 0.9481], ["O", 0.9583, 0.4486, 0.8603], ["Be", 0.311, 0.3041, 0.9488], ["O", 0.9193, 0.6561, 0.7524], ["Be", 0.7237, 0.135, 0.8889], ["O", 0.3551, 0.678, 0.6656], ["Be", 0.2003, 0.9746, 0.7225], ["O", 0.8048, 0.2693, 0.8144], ["O", 0.4879, 0.7709, 0.7617], ["Be", 0.6128, 0.8613, 0.8955], ["O", 0.4469, 0.2542, 0.7658], ["O", 0.6224, 0.9736, 0.7148], ["Be", 0.4018, 0.228, 0.8053], ["O", 0.0154, 0.8658, 0.7114], ["O", 0.6718, 0.3262, 0.9636], ["Be", 0.693, 0.791, 0.8412], ["Be", 0.4264, 0.602, 0.7637], ["Be", 0.4288, 0.0697, 0.6859], ["O", 0.8166, 0.1385, 0.6643], ["O", 0.5326, 0.19, 0.8106], ["O", 0.8194, 0.6458, 0.9619], ["O", 0.9799, 0.4372, 0.9593], ["O", 0.3591, 0.8337, 0.8468], ["Be", 0.6436, 0.2336, 0.838], ["Be", 0.5067, 0.7214, 0.9444], ["O", 0.6064, 0.9822, 0.8094], ["O", 0.0635, 0.16, 0.7664], ["Be", 0.7887, 0.5008, 0.7378], ["O", 0.9959, 0.0116, 0.6637], ["O", 0.6468, 0.8464, 0.6626], ["Be", 0.9414, 0.3395, 0.8888], ["O", 0.8362, 0.6811, 0.6635], ["Be", 0.9516, 0.1304, 0.6774], ["Be", 0.4952, 0.6265, 0.8794], ["Be", 0.5216, 0.6906, 0.6776], ["O", 0.1451, 0.9719, 0.9137], ["Be", 0.0426, 0.6231, 0.7553], ["Be", 0.0413, 0.8293, 0.8962], ["Be", 0.4488, 0.0916, 0.8767], ["Be", 0.9911, 0.8265, 0.7487], ["O", 0.6748, 0.3875, 0.6637], ["O", 0.3236, 0.9448, 0.7102], ["Be", 0.5998, 0.4095, 0.9479], ["O", 0.6497, 0.8454, 0.9618], ["O", 0.251, 0.6295, 0.8122], ["Be", 0.5521, 0.5528, 0.7229], ["Be", 0.8274, 0.9225, 0.7898], ["Be", 0.0964, 0.0339, 0.7772], ["Be", 0.2387, 0.1301, 0.8438], ["Be", 0.8552, 0.3607, 0.7806], ["Be", 0.609, 0.8562, 0.7867], ["O", 0.5153, 0.995, 0.9635], ["Be", 0.605, 0.8329, 0.7318], ["O", 0.0007, 0.9902, 0.9631], ["O", 0.6213, 0.6043, 0.8625], ["O", 0.1191, 0.306, 0.6647], ["Mg", 0.368, 0.8553, 0.7461], ["O", 0.086, 0.3452, 0.8153], ["Be", 0.1643, 0.2755, 0.8961], ["O", 0.1669, 0.8557, 0.9622], ["O", 0.8487, 0.8514, 0.8555], ["Be", 0.2855, 0.1268, 0.908], ["O", 0.0215, 0.4841, 0.772], ["O", 0.9635, 0.1043, 0.712], ["O", 0.0945, 0.7832, 0.869], ["O", 0.6867, 0.7832, 0.8049], ["O", 0.2125, 0.1229, 0.7119], ["Be", 0.2249, 0.9451, 0.7923], ["Mg", 0.1753, 0.2819, 0.7291], ["O", 0.6702, 0.0045, 0.9117], ["O", 0.0415, 0.5138, 0.6643], ["Be", 0.6842, 0.5452, 0.6769], ["O", 0.8901, 0.0688, 0.8118], ["Be", 0.1566, 0.4903, 0.7933], ["Be", 0.9084, 0.101, 0.7461], ["O", 0.514, 0.0134, 0.664], ["Be", 0.512, 0.0426, 0.7935], ["Mg", 0.2673, 0.389, 0.839], ["O", 0.3493, 0.5632, 0.8626], ["Be", 0.846, 0.4868, 0.8488], ["O", 0.3919, 0.3831, 0.7184], ["O", 0.3567, 0.9164, 0.7878], ["Mg", 0.3564, 0.988, 0.9422], ["O", 0.4337, 0.126, 0.9088], ["Be", 0.5997, 0.2738, 0.7794], ["O", 0.6759, 0.515, 0.7129], ["Be", 0.6907, 0.078, 0.7439], ["Be", 0.6709, 0.3549, 0.6993], ["O", 0.866, 0.6122, 0.8288], ["Be", 0.1564, 0.5158, 0.7427], ["O", 0.849, 0.217, 0.7504], ["O", 0.4842, 0.4494, 0.9618], ["O", 0.6069, 0.8515, 0.8598], ["O", 0.153, 0.1969, 0.8615], ["Be", 0.9408, 0.3224, 0.8392], ["Be", 0.0831, 0.4147, 0.6808], ["Be", 0.8038, 0.3029, 0.9472], ["O", 0.4297, 0.3522, 0.8297], ["O", 0.2599, 0.4875, 0.7632], ["O", 0.59, 0.0998, 0.8622], ["O", 0.3233, 0.1647, 0.9634], ["Be", 0.7668, 0.1059, 0.8145], ["O", 0.7501, 0.9589, 0.7601], ["O", 0.6754, 0.3776, 0.8589], ["Be", 0.6464, 0.9891, 0.6792], ["Be", 0.017, 0.7335, 0.838], ["Be", 0.2381, 0.884, 0.8526], ["O", 0.0705, 0.3417, 0.9081], ["O", 0.0765, 0.3998, 0.7161], ["O", 0.5563, 0.6942, 0.712]]}, "definitions": "The barrier for holes is the channel's valence edge less the insulator's, and that for electrons is the insulator's conduction edge less the channel's. By our own rule, the glass's valence edge passes over one filled level for every 20 anions, which in oxides usually puts it 0.2 to 0.7 eV under the highest, and with nitrogen can put it further. Its conduction edge passes over up to as many empty levels that are spread over fewer than ten atoms.", "run_times": ["r²SCAN and HSE06 on the channel's crystal (8 atoms): 8 s on 16 vCPUs (Intel Xeon).", "melt, quench and vibrations of the glass with PET-MAD, 6 runs (150 atoms): 2,165 to 2,335 s each on 4 vCPUs (Intel Xeon).", "r²SCAN relaxation of the glass in the DFT code, 6 runs (150 atoms): 106 to 310 s each on 16 vCPUs (AMD EPYC, Intel Xeon).", "levels of the glass in the DFT code, once with HSE06 and twice with dielectric-dependent PBE0, 6 runs (150 atoms): 158 to 509 s each on 16 vCPUs (AMD EPYC, Intel Xeon).", "melt and quench of the insulator on the channel with PET-MAD, 10 runs (320 atoms): 1,686 to 2,667 s each on 16 vCPUs (AMD EPYC).", "r²SCAN relaxation of the stack in the DFT code, 10 runs (416 atoms): 156 to 467 s each on 16 vCPUs (AMD EPYC, Intel Xeon)."]}